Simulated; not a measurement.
{"formula": "Cs3ScS3", "space_group": "C2/m", "property": "refractive index and optical absorption", "method": {"name": "r²SCAN+rVV10 by independent particles, moved to HSE06's gap, without excitons, local fields, phonons or spin–orbit coupling", "program": "dft", "known_error": "In our tests on 54 crystals with direct gaps over 1.2 eV, it missed the refractive index measured below the gap by 3% on average, while Abbe numbers were about a quarter too high, and absorption near the edge was often only half the measured."}, "notes": ["The onsets share the error of HSE06's gap. In our tests on 150 semiconductors to which it gave 1 to 4 eV, HSE06 missed the measured gap by 0.3 eV on average, and was up to about 1 eV too narrow in ionic ones.", "Coordinates of k are in the reciprocal axes of the conventional cell.", "The remaining notes are on the crystal's structure and ground state.", "The gap in r²SCAN+rVV10 is typically 20 to 30% too narrow, by our tests."], "values": {"refractive_index_at_long_wavelengths": 1.9, "electronic_permittivity": 3.61, "refractive_index_at_589_nm": 1.97, "refractive_index_at_589_nm_by_polarisation": {"at 31° from c": 1.92, "along b": 1.98, "at 44° from a": 2.01}, "birefringence_at_long_wavelengths": 0.074, "birefringence_at_589_nm": 0.089, "abbe_number": 18, "onset_of_direct_absorption_at_1_per_μm_eV": 3.96, "onset_above_band_gap_eV": 0.4, "onset_of_direct_absorption_at_10_per_μm_eV": 4.4, "direct_absorption_at_589_nm_per_μm": 0, "efficiency_of_an_ideal_solar_cell_0.5_μm_thick_by_direct_absorption_percent": 0.2}, "structure": {"cell": {"a": 9.237, "b": 13.752, "c": 8.378, "beta": 103.4}, "sites": [["Cs", "4g", 0, 0.1769, 0], ["Cs", "4h", 0, 0.2637, 0.5], ["Cs", "4i", 0.3794, 0, 0.1437], ["Sc", "4i", 0.1651, 0, 0.6454], ["S", "4i", 0.1007, 0, 0.3397], ["S", "8j", 0.2085, 0.3583, 0.2257]], "relaxed_in": "r²SCAN+rVV10", "starting_structure": "a calculated one, made by putting other elements into a structure from the Materials Project or the Crystallography Open Database and relaxing it with the learned potential PET-OMat"}, "ground_state": {"method": "r²SCAN+rVV10", "program": "dft", "energy_above_hull_meV_per_atom": 0, "magnetic_order": "none"}, "notes_on_the_results": {"notes": ["Every transition is moved up by 0.74 eV, which makes the least direct gap 3.57 eV, as in HSE06. That is also its band gap.", "The transition across r²SCAN+rVV10's least direct gap, at the zone-boundary point k = (0, 1, 0), is forbidden or nearly so: its Kane energy 2|p|²/m is under 0.01 eV. The first transition at that point whose mean Kane energy is 1 eV or more lies 1.65 eV higher.", "Direct absorption that is under 1 per μm, but can still matter in a thick piece, begins at the least direct gap of 3.57 eV.", "Some polarisation reaches 1 per μm at 3.78 eV, and at 4.22 eV all of them do, a spread of 0.44 eV. The first polarisation lies along b and the last along b, 0° apart. In between, the strongest absorption falls back to 1.1 per μm, at 3.95 eV.", "Up to 11 eV, the mean ε₂, smoothed by 0.1 eV, has peaks of 4.7 at 5.7 eV and 3.8 at 7.2 eV."]}, "run_times": {"this_property": ["HSE06 single point with band energies (14 atoms, 3×3×3 k-mesh, bands at 6 k-points): 20 s on 32 vCPUs (AMD EPYC).", "r²SCAN+rVV10 single point with independent-particle optics (14 atoms, 36 k-points, 18-point k-mesh for the optics, 154 bands, k·p interpolation between the k-points): 82 s on 4 vCPUs (AMD EPYC).", "r²SCAN+rVV10 single point with independent-particle optics (14 atoms, 36 k-points, 1 k-point for the optics, 45 empty bands): 46 s on 4 vCPUs (AMD EPYC).", "Together these used 19 vCPU-minutes."]}}